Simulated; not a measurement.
{"step": "H in the O vacancy → the vacancy + H on a nearby anion, in a cell of charge +1", "site": "a vacancy of O", "place": "2.0 Å into the amorphous HfO₂ from interface 2, amorphous HfO₂ over amorphous SiO₂", "stack": "amorphous HfO₂ on amorphous SiO₂", "series": ["the step H in the O vacancy → the vacancy + H on a nearby anion, in a cell of charge +1, at the O vacancy of amorphous HfO₂ in a stack of amorphous HfO₂ on amorphous SiO₂, by its depth at interface 2, amorphous HfO₂ over amorphous SiO₂"], "model": "The clean cell has 225 atoms and is 11.0 × 11.0 Å in the plane. It repeats 12 Å of amorphous HfO₂ and 12 Å of amorphous SiO₂, with no vacuum. The periodic stack has 12 Å of amorphous HfO₂ and 12 Å of amorphous SiO₂, with two abrupt interfaces and no hydrogen. Both glasses were melted and quenched together, with walls to keep their cations from mixing, on the learned potential NEP89, and then annealed on the learned potential PET-MAD, while a restraint kept the layers from polarising along the normal. This one was chosen from 12 that r²SCAN relaxed, by their energies, gaps, built-in fields and odd coordinations. r²SCAN aged it by keeping whichever of 441 local disturbances lowered it, and relaxed its atoms and its period at a fixed area. It is one model of many possible local structures.", "method": "Plane-wave PAW DFT in our DFT code, with waves that fade out about a cutoff of 510 eV and end at 561, the one k-point (¼, ¼, ¼) and 0.01 eV of Gaussian smearing. A model of springs sketched routes for this step, with its possible partners and the sides from which they meet. A learned potential followed those, and proposed 3 routes. The meta-GGA r²SCAN took a single point at each one's top, and relaxed the ends of each, with all atoms free in a fixed lattice. It ran a climbing-image nudged elastic band of five inner images on 1 of them. The screened hybrid HSE06 then relaxed that route's ends and band again. The values in the double range-separated hybrid HISS are single points on HSE06's structures. A charge's periodic images are removed by this study's own solution of Komsa and Pasquarello's model for layered dielectrics. A band edge is the bulk's in the same functional, lined up by the potential in its layer. Every functional's start, top and end were solved with a search for lower electronic states. This is one step at one site of one model, and another mechanism can be lower. The energies have no vibrations, tunnelling or temperature.", "known_errors": "Against 10 measured activation energies of H₂'s reaction with dangling bonds and of the H's loss, with zero-point terms, HSE06 was 0.35 eV off on average (16% of their size). That missed our marks, but beat predicting no change between like cases. The others' mean misses were: HISS 0.36 eV (17%), r²SCAN 0.39 eV (18%). At the Si and Ge of a channel, its barriers counted from H₂ in the gas were on average 0.33 eV too low (21%), and its energies to free an H atom 0.48 eV too high (18%). Some of the measured barriers count from H₂ dissolved in the oxide, which could move that first error by 0.1 eV (6%) either way. Those are all in Si, SiGe, SiC or SiO₂, and no other material's, passivant's or step's energy was checked. In 162 cases drawn at random, a wider search from another seed found a top over 0.1 eV lower in r²SCAN for 11, by up to 1.05 eV (65% of its barrier). In 124 cases, VASP's r²SCAN barrier on the same structures differed by 0.01 eV on average (0.9%).", "conventions": "The reaction energy is the end's less the start's. Each is this route's own local minimum, with the reactants or the products side by side, and their lowest form can lie well under it. Atoms keep their numbers in the clean stack, but for added ones and the site's own H, which follow those, and z runs across the layers. Each near atom is given in one periodic image, so a bond may cross the cell's edge. An IAO charge is an atom's charge in our DFT code's intrinsic atomic orbitals. This thin cell's gap is wider than the bulk's, so it can hold a carrier on atoms that it would leave in a thick layer.", "bonds_in_HSE06": {"broken": ["Hf5–H226", "Hf26–H226", "Hf28–H226"], "formed": ["O89–H226"]}, "barrier_eV": {"HSE06": 3.23, "HISS": 3.49, "r²SCAN": 3.25}, "reverse_barrier_eV": {"HSE06": 0.78, "HISS": 0.9, "r²SCAN": 0.71}, "reaction_energy_eV": {"HSE06": 2.45, "HISS": 2.6, "r²SCAN": 2.55}, "agreement_of_the_functionals": {"spread_of_the_barrier": "0.26 eV, or 8% of HSE06's barrier", "all_give_the_reaction_energy_one_sign": true}, "paths": {"HSE06": {"distance_along_it_angstrom": [0.0, 0.63, 1.29, 1.99, 2.45, 2.98, 3.42], "uncorrected_energy_eV": [0.0, 0.19, 1.22, 3.23, 2.95, 2.57, 2.45], "lengths_angstrom": {"Hf5–H226": [2.36, 2.49, 2.83, 3.26, 3.57, 4.02, 4.34], "Hf26–H226": [2.01, 1.97, 1.97, 2.03, 2.23, 2.55, 2.76], "Hf28–H226": [2.02, 1.99, 1.96, 2.06, 2.26, 2.41, 2.45], "O89–H226": [2.31, 2.24, 1.87, 1.12, 0.98, 0.97, 0.97]}}, "r²SCAN": {"distance_along_it_angstrom": [0.0, 0.62, 1.27, 2.02, 2.45, 2.97, 3.37], "uncorrected_energy_eV": [0.0, 0.19, 1.16, 3.26, 3.0, 2.64, 2.55], "lengths_angstrom": {"Hf5–H226": [2.34, 2.48, 2.9, 3.4, 3.69, 4.12, 4.37], "Hf26–H226": [2.02, 1.97, 1.95, 2.04, 2.25, 2.58, 2.77], "Hf28–H226": [2.01, 1.98, 1.94, 2.07, 2.26, 2.41, 2.44], "O89–H226": [2.32, 2.24, 1.89, 1.11, 0.98, 0.97, 0.98]}}}, "hydrogen's_vibrations_in_r²SCAN": {"moving_atoms_with_all_others_held": ["H226"], "harmonic_modes_per_cm": {"start": [831, 1270, 1456], "top": ["987i", 1550, 1638], "end": [742, 873, 3379]}, "zero_point_energy_to_add_eV": {"barrier": {"H": -0.023, "D": -0.016}, "reverse_barrier": {"H": -0.112, "D": -0.079}, "reaction_energy": {"H": 0.089, "D": 0.063}}}, "rates": {"about": "Estimates as (kT/h) exp(−barrier/kT), with any zero-point term above, and with no entropy or tunnelling. They are for atoms that already lie as at that end, so the supply of a reactant isn't in them. A barrier under 0.15 eV has none, nor has a path with no top between its ends, or an end that is held or that lies over a dip. The isotope ratio is from the harmonic partition functions of the modes above. An error of 0.1 eV is a factor of 18 at 125 °C, and of 6 at 400 °C.", "forward at 125 °C": {"log10_per_second": {"HSE06": -27.7, "HISS": -31.0, "r²SCAN": -27.9}, "spread_in_decades": 3.3, "rate_over_that_with_D_for_every_moving_H": 1.3}, "forward at 400 °C": {"log10_per_second": {"HSE06": -10.9, "HISS": -12.8, "r²SCAN": -11.0}, "spread_in_decades": 1.9, "rate_over_that_with_D_for_every_moving_H": 1.4}, "reverse at 125 °C": {"log10_per_second": {"HSE06": 4.5, "HISS": 2.9, "r²SCAN": 5.3}, "spread_in_decades": 2.4, "rate_over_that_with_D_for_every_moving_H": 3.0}, "reverse at 400 °C": {"log10_per_second": {"HSE06": 8.1, "HISS": 7.2, "r²SCAN": 8.7}, "spread_in_decades": 1.5, "rate_over_that_with_D_for_every_moving_H": 2.1}}, "electrons_in_HSE06": {"gap of amorphous HfO₂, eV": 5.55, "start": {"iao_charges": {"H226": -0.29, "Hf28": 1.54, "Hf26": 1.45, "Hf5": 1.61, "O89": -0.78}, "localised orbitals over the valence edge of amorphous HfO₂": [{"eV": 0.04, "spin": "both", "filling": 1.0, "largest_shares": {"H226": 0.3, "O89": 0.14, "O54": 0.1, "O202": 0.08}}]}, "top": {"iao_charges": {"H226": 0.18, "Hf28": 1.39, "Hf26": 1.34, "Hf5": 1.44, "O89": -0.77}, "localised orbitals over the valence edge of amorphous HfO₂": [{"eV": 3.31, "spin": "both", "filling": 1.0, "largest_shares": {"H226": 0.25, "Hf5": 0.11, "Hf28": 0.11, "Hf26": 0.1}}, {"eV": 5.56, "spin": "both", "filling": 0.0, "largest_shares": {"Hf26": 0.13, "Hf32": 0.05, "Hf28": 0.05, "Hf5": 0.04}}]}, "end": {"iao_charges": {"H226": 0.39, "Hf28": 1.39, "Hf26": 1.29, "Hf5": 1.34, "O89": -0.75}, "localised orbitals over the valence edge of amorphous HfO₂": [{"eV": 3.44, "spin": "both", "filling": 1.0, "largest_shares": {"Hf5": 0.21, "Hf26": 0.2, "Hf28": 0.18, "O54": 0.07}}, {"eV": 5.58, "spin": "both", "filling": 0.0, "largest_shares": {"Hf26": 0.18, "Hf32": 0.07, "Hf5": 0.05, "O202": 0.05}}]}}, "ends_in_HSE06": {"start": [{"atom": "H226", "bonds_angstrom": {"Hf26": 2.012, "Hf28": 2.016, "Hf5": 2.356}, "bond_angles_degrees": [112.5, 119.6, 127.1]}, {"atom": "Hf28", "bonds_angstrom": {"H226": 2.016, "O75": 2.034, "O92": 2.05, "O115": 2.064, "O89": 2.14, "O216": 2.222, "O212": 2.376}}, {"atom": "Hf26", "bonds_angstrom": {"O89": 1.996, "H226": 2.012, "O202": 2.036, "O211": 2.139, "O221": 2.161, "O178": 2.212, "O99": 2.347}}, {"atom": "Hf5", "bonds_angstrom": {"O218": 2.067, "O63": 2.14, "O212": 2.146, "O214": 2.159, "O54": 2.189, "O213": 2.256, "H226": 2.356, "O170": 2.37}}, {"atom": "O89", "bonds_angstrom": {"Hf26": 1.996, "Hf28": 2.14, "Hf2": 2.313}, "bond_angles_degrees": [103.0, 108.1, 146.9]}], "end": [{"atom": "H226", "bonds_angstrom": {"O89": 0.975}}, {"atom": "Hf28", "bonds_angstrom": {"O75": 2.011, "O115": 2.115, "O216": 2.121, "O92": 2.136, "O212": 2.19, "O89": 2.273}}, {"atom": "Hf26", "bonds_angstrom": {"O202": 2.005, "O221": 2.109, "O89": 2.132, "O178": 2.2, "O211": 2.218, "O99": 2.459}}, {"atom": "Hf5", "bonds_angstrom": {"O218": 2.075, "O54": 2.157, "O63": 2.165, "O212": 2.167, "O213": 2.199, "O214": 2.417, "O170": 2.689}}, {"atom": "O89", "bonds_angstrom": {"H226": 0.975, "Hf26": 2.132, "Hf28": 2.273, "Hf2": 2.442}, "bond_angles_degrees": [88.4, 88.5, 101.4, 102.1, 120.8, 154.2]}]}, "near_atoms_in_HSE06_angstrom": {"start": {"H226": [-0.87, 0.13, -1.07], "O89": [1.03, 0.9, -0.01], "Hf26": [-0.76, 1.77, 0.09], "Hf28": [0.94, -0.64, -1.5], "O202": [-1.8, 0.4, 1.19], "O92": [1.12, -2.04, -0.02], "O212": [-0.92, -2.1, -1.71], "O211": [0.01, 2.18, 2.04], "O108": [1.3, -0.02, 2.65], "Hf13": [-0.72, -3.0, 0.2], "O184": [-0.8, -2.07, 2.18], "Hf7": [-0.79, 0.12, 2.96], "O218": [-2.48, -2.08, 0.16], "O178": [-0.47, 2.56, -1.96], "O115": [2.81, 0.21, -1.74], "Hf5": [-2.81, -1.09, -1.62], "Hf2": [2.12, 1.72, 1.86], "O54": [-2.7, 1.06, -2.06], "O75": [0.57, -0.07, -3.42], "O105": [2.3, 3.23, 0.05], "O103": [3.64, 0.96, 0.79], "O221": [-2.57, 2.94, -0.08], "Si145": [-1.79, 2.18, -2.85], "O99": [-0.17, 4.04, 0.07], "Hf31": [3.56, 2.05, -1.05]}, "top, those over 0.1 Å from the start": {"H226": [0.0, 0.0, 0.0], "O89": [0.89, 0.68, 0.09], "Hf26": [-0.89, 1.82, 0.1], "Hf28": [0.89, -0.76, -1.69], "O202": [-1.88, 0.47, 1.26], "O92": [1.21, -2.13, -0.12], "O212": [-0.87, -2.17, -1.76], "O115": [2.71, 0.25, -1.77], "Hf5": [-2.68, -1.02, -1.57], "O75": [0.56, -0.08, -3.56], "O105": [2.17, 3.07, 0.06]}, "end, those over 0.1 Å from the start": {"H226": [0.99, -0.24, 0.69], "O89": [0.94, 0.57, 0.16], "Hf26": [-0.87, 1.7, 0.06], "Hf28": [0.79, -0.73, -1.7], "O115": [2.65, 0.28, -1.78], "Hf5": [-2.64, -0.95, -1.57], "O54": [-2.78, 1.15, -2.04], "O75": [0.53, -0.08, -3.59], "O105": [2.17, 3.05, 0.1]}}, "run_times": ["r²SCAN relaxation in our DFT code (225 atoms): 109 s on 16 vCPUs (AMD EPYC).", "r²SCAN single point with a search for lower states in our DFT code, 4 runs (225 atoms): 203 to 521 s each on 16 vCPUs (AMD EPYC, Intel Xeon).", "sketches of the reaction's routes from a model of springs: 5 s on 2 vCPUs (AMD EPYC).", "searches for saddles and their ends with a learned potential, and not DFT (225 atoms): 8 s on one shared H100.", "r²SCAN single point in our DFT code, 3 runs (225 atoms): 83 to 127 s each on 16 vCPUs (AMD EPYC 9755).", "r²SCAN relaxation of a reaction's end in our DFT code, 6 runs (225 atoms): 167 to 476 s each on 16 vCPUs (AMD EPYC, Intel Xeon).", "r²SCAN elastic band in our DFT code (225 atoms): 947 s on 16 vCPUs (AMD EPYC).", "HSE06 relaxation in our DFT code (225 atoms): 633 s on 16 vCPUs (AMD EPYC).", "HSE06 single point with a search for lower states in our DFT code (225 atoms): 48 s on one H200.", "HSE06 relaxation of a reaction's end in our DFT code, 2 runs (225 atoms): 676 to 1,184 s each on 16 vCPUs (Intel Xeon).", "HSE06 elastic band in our DFT code (225 atoms): 3,647 s on 32 vCPUs (AMD EPYC).", "HSE06 single point with a search for lower states in our DFT code, 3 runs (225 atoms): 1,234 to 1,402 s each on 32 vCPUs (AMD EPYC, Intel Xeon).", "HISS single point with a search for lower states in our DFT code, 3 runs (225 atoms): 1,173 to 3,306 s each on 32 vCPUs (AMD EPYC, Intel Xeon).", "HISS single point with a search for lower states in our DFT code (225 atoms): 75 s on one H200.", "r²SCAN displacements of hydrogen in our DFT code, 3 runs (225 atoms): 188 to 262 s each on 16 vCPUs (AMD EPYC, Intel Xeon, Intel Xeon 6975P-C)."]}